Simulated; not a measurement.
{"formula": "Li2Fe3VO8", "space_group": "R-3m", "property": "relaxed structure and formation energy", "method": {"name": "r²SCAN+U (U = 2.5 eV on Fe and 1 eV on V)", "program": "dft", "known_error": "On oxides and halides with a U in our tests, it missed measured formation enthalpies by 0.03 eV per atom and volumes by 1% on average. Its competing phases and elements may have used any of our builds. Put on one zero, their energies agreed within 0.13 meV per atom in nine of ten, but about one magnetic run in fifty ended in another state."}, "notes": ["A learned potential took the relaxation's first steps, and DFT finished it. No distortion of lower symmetry was looked for, except any that an order of spins or orbitals brings, so the crystal may be unstable against one.", "The hull is built from a list of measured and predicted phases of these elements, in the same method. Most of those were relaxed by a learned potential and then loosely by DFT, which in a few left the potential's cell as it was.", "The energies of the metals with a U, and of O₂, F₂ and Cl₂, each have a shift that is fitted to measured formation enthalpies.", "A label such as O1 counts that element's sites, in the structure's order.", "The formation energy is relative to bcc Li, Fe's fitted energy, V's fitted energy and O₂'s fitted energy.", "The relaxed crystal is itself among the listed phases, one from the Materials Project.", "Its gap is called direct or indirect in the zone of the magnetic cell, which is twice as large as the crystal's primitive cell and folds its bands.", "In our tests on oxides, the gap in r²SCAN with a U missed measured ones by 0.5 eV on average, and was about as often too wide as too narrow.", "r²SCAN+U can choose the wrong magnetic order, or give one to a crystal that really has none."], "caution": "Some of these results are doubtful; see the notes after them.", "structure": {"cell": {"a": 5.928, "c": 14.367}, "sites": [["Li", "6c", 0, 0, 0.3691], ["Fe", "9d", 0.5, 0, 0.5], ["V", "3a", 0, 0, 0], ["O", "6c", 0, 0, 0.2348], ["O", "18h", 0.1469, 0.8531, 0.0795]], "relaxed_in": "r²SCAN+U (U = 2.5 eV on Fe and 1 eV on V)", "before_relaxation": {"source": "a calculated one from the Alexandria database", "space_group": "R-3m", "cell": {"a": 6, "c": 14.569}, "sites": [["Li", "6c", 0, 0, 0.3692], ["Fe", "9d", 0.5, 0, 0.5], ["V", "3a", 0, 0, 0], ["O", "6c", 0, 0, 0.2353], ["O", "18h", 0.1471, 0.8529, 0.08]]}}, "values": {"formation_energy_eV_per_atom": -1.953, "energy_above_hull_meV_per_atom": 107, "band_gap_eV": 1.37, "gap_is_direct": false, "least_direct_gap_eV": 1.41, "density_g_per_cm3": 4.11, "volume_Å3_per_atom": 10.41, "magnetic_order": "antiferromagnetic", "kind_of_order_is_decided_in_this_method": true, "net_moment_μB_per_formula_unit": 0.0, "dimensions_of_bonding": 3, "is_polar": false, "nearest_neighbours_Å": {"V–O": 1.89, "Li–O": 1.93, "Fe–O": 1.97}, "neighbours": {"Li": "4 O (1 at 1.93 and 3 at 2.02 Å) [LiO₄ tetrahedron]", "Fe": "6 O (2 at 1.97 and 4 at 2.05 Å) [FeO₆ octahedron, angles 79 to 101°]", "V": "6 O at 1.89 Å [VO₆ octahedron]", "O1": "1 Li at 1.93 Å and 3 Fe at 1.97 Å", "O2": "1 V at 1.89 Å, 1 Li at 2.02 Å and 2 Fe at 2.05 Å"}, "shortest_distances_of_other_pairs_Å": {"Fe–V": 2.94, "Fe–Fe": 2.96, "Li–Fe": 3.37, "Li–V": 3.46, "Li–Li": 3.57}, "lowest_mixture_of_other_formulas": [{"formula": "Fe2O3", "space_group": "R-3c", "share_of_atoms": 0.5, "formation_energy_eV_per_atom": -1.703, "structure_is_from": "the Materials Project"}, {"formula": "Li3VO4", "space_group": "Pmn2_1", "share_of_atoms": 0.343, "formation_energy_eV_per_atom": -2.5, "structure_is_from": "the Materials Project"}, {"formula": "LiFeV2O7", "space_group": "Cc", "share_of_atoms": 0.157, "formation_energy_eV_per_atom": -2.238, "structure_is_from": "the Materials Project"}], "energy_above_that_mixture_meV_per_atom": 107}, "notes_on_the_results": {"notes": ["Through its 4 O, Li shares corners with 9 Fe and 3 V. Through its 6 O, Fe shares edges with 4 Fe and 2 V, and corners with 6 Li. Through its 6 O, V shares edges with 6 Fe, and corners with 6 Li.", "Another structure of this formula, one from the Materials Project in space group P4_32_12, lies 4 meV per atom below the crystal, which counts as a tie, and has nearly the same volume.", "A non-collinear magnetic order, of which none was calculated, is likely to be lower.", "In its magnetic order, a distortion strains the crystal by up to 0.2% and shifts atoms by up to 0.01 Å, which is averaged out in the structure that is given.", "Occupations of the d shells' natural orbitals, out of 1 for each spin, with U = 2.5 eV on Fe and 1 eV on V: Fe, majority 1.00 × 3, 0.99, 0.98 and minority 0.29, 0.27, 0.10, 0.09, 0.07; V, 0.39 × 2, 0.27, 0.26, 0.25 in both spins."]}, "run_times": {"relaxation_and_ground_state": ["The learned potential PET-OMat, first guess at the structure, which DFT may not use (14 atoms): 8 s on 4 vCPUs (AMD EPYC).", "r²SCAN+U single point, 6 runs (spin-polarised): from 5 s (14 atoms, 4×4×4 k-mesh) to 8 s (28 atoms, 64 k-points, light settings) on 4 vCPUs (AMD EPYC), summing to 36 s.", "r²SCAN+U single point, 7 runs (spin-polarised): from 5 s (14 atoms, 400 k-points) to 15 s (28 atoms, 160 k-points) on 16 vCPUs, summing to 69 s.", "r²SCAN+U relaxation, 3 runs (spin-polarised): from 8 s (14 atoms, 5×5×5 k-mesh, 2 steps) to 30 s (14 atoms, 5×5×5 k-mesh, 5 steps) on 16 vCPUs (Intel Xeon), summing to 54 s.", "r²SCAN+U relaxation (14 atoms, 4×4×4 k-mesh, spin-polarised, 7 steps): 11 s on 4 vCPUs (AMD EPYC).", "r²SCAN+U search for the lowest filling of the orbitals (14 atoms, 16 k-points, spin-polarised, light settings): 57 s on 4 vCPUs (AMD EPYC).", "r²SCAN+U single point (14 atoms, 5×5×5 k-mesh, light settings): 5 s on 4 vCPUs (AMD EPYC).", "r²SCAN+U single point with band energies, 2 runs (28 atoms, 160 k-points, spin-polarised): 21 s (bands at 77 k-points) and 48 s (bands at 56 k-points) on 16 vCPUs.", "Together these used 59 vCPU-minutes."]}}